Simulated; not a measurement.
{"step": "CH3OH* → CH3* + OH*", "covered_by": "Cl*, 10 in the cell, or 8.9 a nm²", "face": "Mo(110)", "about": "Part of a network of reactions for the thermal atomic layer deposition of Mo on itself. The slab was cut from the crystal at rev-vdW-DF2's lattice (a = 3.149 Å), and is 6.7 Å thick, with its lowest 50% of atoms held. In rev-vdW-DF2's tests of this slab with Cl, CO and an adatom, a finer k-mesh than the energies' moved an energy of adsorption by up to 0.03 eV (1.5%), a wider cell (where the site was the same) by 0.02 eV (0.8%), and more held layers by 0.02 eV (0.9%), where the percentages are of those energies' mean size. ", "method": "Plane-wave PAW DFT in our DFT code. rev-vdW-DF2 made the structures and vibrations, from starts that learned potentials proposed, and r²SCAN+rVV10, optB88-vdW and RPBE are single points on those structures. optB88-vdW is close kin to rev-vdW-DF2, so their agreement shows little. RPBE has no dispersion, so it binds large fragments too weakly, to the slab and to each other. A star marks what is adsorbed. Energies are electronic, with no zero-point energy unless they say so. PET-MAD ran with D3 dispersion. The slab is Mo64, with its lowest 32 atoms held, in a cell of 1.12 nm² by 25 Å, with a dipole correction. Its k-mesh is 2×2 shifted for structures and 3×3 for energies, which are extrapolated from a Gaussian smearing of 0.2 eV. Each energy had a search for lower electronic states. rev-vdW-DF2's also tested for a magnet, and the other methods have spin only where it found one. In a bond or a structure the slab's atoms are marked (s) and the layer's (l), and z is from the slab's highest atom under the layer alone. Atoms count as bonded within 1.22 times the sum of their covalent radii plus 0.1 Å, and hollows of different stacking aren't told apart. Wavenumbers are with the slab held still, so by the reduced mass the stretch of a bond to one of its atoms is too low, by up to about half where that atom is much the lighter. The layer is held still too, so the stretch of a heavy atom's bond to one of its light atoms can be several times too low. The layer's copies are spectators, and whatever the equation names is added to them. Every structure has that same count, which stay whole on the slab but are arranged anew, and its energy is taken against the layer alone, as its own search arranged it, which needn't be the lowest way. What is added can squeeze the spectators into the rest of a small cell, which can cost more than on a wide face at this coverage. Only a metal atom that is added, bare or in a complex, may bond to spectators, and not if one of its ligands is their like. Any other bond to one counts as another species, and so as another step. Whether such a layer would form, or last at a process's temperature, isn't tested here. Each reactant and product is at its lowest found, in a cell of its own with the whole layer.", "the_layer_alone_in_rev-vdW-DF2": {"copies_by_their_bonds": {"Cl to 3 Mo": 10}}, "search": "The learned potential PET-MAD began 18 scans and 40 guesses with the bonds half made, tried tops in 112 further arrangements of the spectators, and refined the lowest. DFT tried 3 of its lowest paths, and a lower one may exist. Moves between sites, of the spectators too, are taken to be faster than the step.", "known_errors": ["Against 15 barriers of small molecules on Ru, Rh, Ir and NiAl, derived from measurements (three are those of functionals that match molecular beams, one of them RPBE), the mean absolute error was 0.41 eV (46% of the mean size) in rev-vdW-DF2, 0.50 (55%) in r²SCAN+rVV10, 0.35 (39%) in optB88-vdW and 0.16 (18%) in RPBE. On average rev-vdW-DF2 put the 7 from the gas 0.56 eV (77%) too low, the 5 splittings on the surface 0.29 eV (31%) too low and the 3 recombinations 0.28 eV (22%) too high. In rev-vdW-DF2, 29 differences between them of over 0.2 eV (0.87 on average) were 58% off, and 86% had the right sign. So rev-vdW-DF2 missed our pass mark (0.2 eV and 25%, with differences under 50% off and 85% right in sign). RPBE met it. Trends between faces are barely tested. No measured case had a halogen, a precursor or a large ligand, or was on Mo or a silicide.", "That check is of clean faces. Among spectators only two values were checked, water's binding among O on Ru and CO's barrier to burning among O on Rh (with 0.44 of a layer, against the measured 0.5), and the mean absolute error was 0.18 eV (20% of the mean size) in rev-vdW-DF2, 0.33 (37%) in r²SCAN+rVV10, 0.18 (21%) in optB88-vdW and 0.27 (30%) in RPBE. These are too few for a pass.", "A lower arrangement may exist. A fragment that is no step's reactant has seldom had such a start.", "Of 161 random states and tops on covered faces, a search twice as long from another seed found one lower by over 0.1 eV for 29 (18%), by 1.12 eV at most, and only a higher one for 25. It found one for 1 of the 2 that had none.", "In 14 random cases with no spin in the narrower cells, VASP's r²SCAN+rVV10 gave the saddles' heights over their two ends within 0.008 eV of this program's on average (1.0% of their mean size), and 0.04 eV at worst."], "outcome": "The top is a saddle that was converged on DFT's forces, with a negative curvature along its mode. DFT relaxations from its two sides gave the structures before and after it. Those could stop at 0.05 eV/Å, so either may be a shelf and no true minimum.", "top_above_the_reactants_eV": {"covered": {"rev-vdW-DF2": 1.6, "r²SCAN+rVV10": 1.49, "optB88-vdW": 1.6, "RPBE": 2.3, "range": "0.81 eV, 46% of their mean size (0.11 eV without RPBE)"}, "clean": {"rev-vdW-DF2": 1.03, "r²SCAN+rVV10": 1.15, "optB88-vdW": 1.02, "RPBE": 1.25}}, "top_above_the_free_molecule_eV": {"covered": {"rev-vdW-DF2": 1.4, "r²SCAN+rVV10": 1.25, "optB88-vdW": 1.34, "RPBE": 2.43, "range": "1.18 eV, 74% of their mean size (0.15 eV without RPBE)", "signs": "agree"}, "clean": {"rev-vdW-DF2": 0.19, "r²SCAN+rVV10": 0.19, "optB88-vdW": 0.15, "RPBE": 0.98}}, "top_above_the_products_eV": {"covered": {"rev-vdW-DF2": 1.94, "r²SCAN+rVV10": 2.11, "optB88-vdW": 1.84, "RPBE": 1.46, "range": "0.65 eV, 35% of their mean size (0.27 eV without RPBE)"}, "clean": {"rev-vdW-DF2": 2.99, "r²SCAN+rVV10": 3.33, "optB88-vdW": 2.93, "RPBE": 2.82}}, "reaction_energy_eV": {"covered": {"rev-vdW-DF2": -0.34, "r²SCAN+rVV10": -0.61, "optB88-vdW": -0.25, "RPBE": 0.84, "range": "1.45 eV, 284% of their mean size (0.36 eV without RPBE)", "signs": "differ, but only by RPBE's"}, "clean": {"rev-vdW-DF2": -1.97, "r²SCAN+rVV10": -2.18, "optB88-vdW": -1.91, "RPBE": -1.57}}, "rise_of_the_top_from_the_clean_face_eV": {"rev-vdW-DF2": 1.22, "r²SCAN+rVV10": 1.07, "optB88-vdW": 1.19, "RPBE": 1.45, "range": "0.38 eV, 31% of their mean size (0.15 eV without RPBE)", "signs": "agree"}, "rates": {"about": "By transition-state theory, at kT/h over the highest in free energy of the top and the two sides, with no tunnelling, diffusion or count of equivalent paths. Where two fragments meet, a constant is per site, and is to be multiplied by both coverages. The adsorbate's atoms vibrate harmonically on a rigid slab, with imaginary modes and those under 50 cm⁻¹ raised to that, which understates the entropy of what is loosely bound. They leave out the layer's own vibrations and the entropy of its arrangements.", "°C": [200, 300, 400], "forward": {"rev-vdW-DF2_zero_point_change_to_the_top_eV": -0.11, "rev-vdW-DF2_prefactor_over_the_top_at_300_°C_per_s": "1.0e+11", "log10_rate_constant_per_s": {"rev-vdW-DF2": [-4.9, -2.1, -0.1], "r²SCAN+rVV10": [-3.7, -1.1, 0.7], "optB88-vdW": [-4.8, -2.0, 0.0], "RPBE": [-12.3, -8.2, -5.3], "range": [8.6, 7.1, 6.0], "range_without_RPBE": [1.2, 1.0, 0.8]}}, "backward": {"rev-vdW-DF2_zero_point_change_to_the_top_eV": -0.06, "rev-vdW-DF2_prefactor_over_the_top_at_300_°C_per_s": "2.3e+14", "log10_rate_constant_per_s": {"rev-vdW-DF2": [-5.8, -2.2, 0.4], "r²SCAN+rVV10": [-7.6, -3.6, -0.9], "optB88-vdW": [-4.7, -1.3, 1.1], "RPBE": [-0.7, 2.1, 4.0], "range": [6.9, 5.7, 4.9], "range_without_RPBE": [2.9, 2.3, 2.0]}}, "from_the_gas": {"about": "Of an ideal gas that is trapped at every collision, and then either leaves or takes this step, on 15 sites a nm². It assumes a free way to where the path begins, which may be a ready hole in the layer, so the real chance may be orders of magnitude lower.", "collisions_per_site_and_s_at_10_Pa": [14000.0, 13000.0, 12000.0], "log10_chance_per_collision_if_the_way_in_is_free": {"rev-vdW-DF2": [-17.7, -15.0, -13.1], "r²SCAN+rVV10": [-16.1, -13.7, -12.0], "optB88-vdW": [-17.0, -14.5, -12.7], "RPBE": [-28.6, -24.1, -20.8], "range": [12.5, 10.4, 8.8], "range_without_RPBE": [1.6, 1.3, 1.1]}}}, "in_rev-vdW-DF2": {"apart": {"CH3OH*": "it lies clear of the slab", "CH3*": "C to 2 Mo; H to 1 Mo", "OH*": "O to 3 Mo"}, "along_the_path": {"before": {"eV_against_the_top_on_the_structures_mesh": -1.1, "parting_C1–O5_Å": 1.45, "bonded": "O to 1 Mo"}, "top": {"eV_against_the_top_on_the_structures_mesh": 0.0, "parting_C1–O5_Å": 2.15, "bonded": "O to 2 Mo"}, "after": {"eV_against_the_top_on_the_structures_mesh": -2.16, "parting_C1–O5_Å": 2.88, "bonded": "C to 2 Mo; O to 3 Mo"}}, "at_the_top": {"bonds_to_the_slab_Å": {"O5–Mo(s)": [2.14, 2.21]}, "own_bonds_Å": {"C1–H2": 1.09, "C1–H3": 1.09, "C1–H4": 1.09, "O5–H6": 0.98}, "bader_charge_e": -0.34, "bader_charges_e": {"C1": 0.0, "H2": 0.06, "H3": 0.05, "H4": 0.06, "O5": -1.08, "H6": 0.56}, "work_function_eV": {"the_layer_alone": 4.63, "with_it": 4.35}, "moment_of_the_cell_μB": 0.55, "wavenumbers_cm-1": "380i 70 90 131 186 296 364 534 567 683 856 899 1363 1366 3022 3186 3208 3403", "to_the_nearest_spectators_Å": ["H6–Cl(l) 2.20", "O5–Cl(l) 3.04", "O5–Cl(l) 3.26"], "structure_Å": "C1 0.00 0.00 3.48; H2 0.88 -0.50 3.09; H3 0.13 0.96 3.97; H4 -0.88 -0.59 3.73; O5 -0.64 0.80 1.60; H6 -0.51 1.71 1.95; Mo(s) -2.24 0.52 0.10; Mo(s) 0.41 0.45 -0.23; Cl(l) 0.65 3.59 1.91; Cl(l) -2.82 -1.30 1.80; Cl(l) -3.78 1.66 1.78"}}, "notes": ["CH3OH* is bound differently on the clean face (O to 1 Mo), so the two faces' values are of unlike states.", "In RPBE the reactant lies above the free molecule at this structure, so barriers and rates from that state mean little there."], "run_times": ["a search for a fragment's layers with the learned potential PET-MAD (80 atoms): 1,005 s on 16 vCPUs (AMD EPYC).", "anneals by molecular dynamics, and relaxations with a learned potential, and not DFT (74 atoms): 76 s on one shared H100.", "relaxations with a learned potential, and not DFT (74 atoms): 2 s on one shared H100.", "rev-vdW-DF2 relaxation of a slab in our DFT code, 5 runs (74 atoms): 46 to 159 s each on 16 vCPUs (AMD EPYC, Intel Xeon).", "rev-vdW-DF2 single point on a slab in our DFT code, with a search for lower electronic states, 5 runs (74 to 80 atoms): 24 to 906 s each on 16 vCPUs (AMD EPYC, Intel Xeon).", "a search for a fragment's poses with the learned potential PET-MAD (70 atoms): 112 s on 16 vCPUs (AMD EPYC).", "a search for a step's saddles with the learned potential PET-MAD, 2 runs (70 to 80 atoms): 973 to 2,919 s each on 16 vCPUs (AMD EPYC, Intel Xeon).", "a search for a fragment's poses among spectators with the learned potential PET-MAD (80 atoms): 420 s on 16 vCPUs (Intel Xeon).", "rev-vdW-DF2 search for a saddle and its ends in our DFT code, with the learned potential PET-MAD choosing the steps, 2 runs (80 atoms): 2,196 to 2,443 s each on 16 vCPUs (Intel Xeon).", "r²SCAN+rVV10 single point on a slab in our DFT code, with a search for lower electronic states, 3 runs (74 to 80 atoms): 152 to 635 s each on 16 vCPUs (AMD EPYC, Intel Xeon).", "optB88-vdW single point on a slab in our DFT code, with a search for lower electronic states, 3 runs (74 to 80 atoms): 42 to 1,288 s each on 16 vCPUs (AMD EPYC, Intel Xeon).", "RPBE single point on a slab in our DFT code, with a search for lower electronic states, 3 runs (74 to 80 atoms): 41 to 578 s each on 16 vCPUs (AMD EPYC, Intel Xeon).", "rev-vdW-DF2 force constants of an adsorbate by finite differences in our DFT code, 2 runs (80 atoms): 565 to 2,650 s each on 16 vCPUs (AMD EPYC, Intel Xeon)."]}